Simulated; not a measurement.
{"formula": "Mg2Pb", "space_group": "Fm-3m", "property": "the gap, split-off energies, and Rashba and valley splittings of an insulator", "method": {"name": "a study of the band edges with spin–orbit coupling, starting from the crystal as relaxed in r²SCAN", "program": "dft", "settings": {"functional": "r2SCAN"}, "run_in": "r²SCAN with spin–orbit coupling", "as_run": ["The DFT code calculated the crystal again in r²SCAN with spin–orbit coupling, self-consistently and with no atom moved."], "in_general": "The DFT code finds the band edges self-consistently with spin–orbit coupling, on the ground state's structure. A Rashba or other linear coefficient is half the slope at which the spins' branches part, from where time reversal joins them. In r²SCAN, split-off energies lie typically 5% under the measurements in Carrier and Wei (arXiv:cond-mat/0403409). One giant Rashba splitting matches Sakano's photoemission (arXiv:1205.3005). The gaps are too narrow. The DFT code gives the levels and spins. Our own scripts take their differences and slopes, and take the crystal field out of a split-off energy by Hopfield's model."}, "notes": ["The DFT code calculated the crystal again in r²SCAN with spin–orbit coupling, self-consistently and with no atom moved."], "values": {"band_gap_with_spin–orbit_coupling_in_r²SCAN_in_eV": 0, "split-off_energy_of_the_valence_edge_in_r²SCAN_in_eV": null, "spin_splitting_at_the_valence_edge_in_r²SCAN_in_meV": null, "linear_coefficient_of_the_valence_edge's_spin_splitting_in_r²SCAN_in_eV_Å": null, "share_of_Rashba's_pattern_in_the_valence_edge's_spins_in_r²SCAN_in_%": null, "share_of_the_valence_edge's_spins_on_one_axis_in_r²SCAN_in_%": null, "overall_share_of_the_valence_edge's_spins_on_one_axis_in_r²SCAN_in_%": null, "split-off_energy_of_the_conduction_edge_in_r²SCAN_in_eV": null, "spin_splitting_at_the_conduction_edge_in_r²SCAN_in_meV": null, "linear_coefficient_of_the_conduction_edge's_spin_splitting_in_r²SCAN_in_eV_Å": null, "share_of_Rashba's_pattern_in_the_conduction_edge's_spins_in_r²SCAN_in_%": null, "share_of_the_conduction_edge's_spins_on_one_axis_in_r²SCAN_in_%": null, "overall_share_of_the_conduction_edge's_spins_on_one_axis_in_r²SCAN_in_%": null, "valley_splitting_of_the_valence_edge_in_r²SCAN_in_meV": null}, "structure": {"cell": {"a": 6.828}, "sites": [["Mg", "8c", 0.25, 0.25, 0.25], ["Pb", "4a", 0, 0, 0]], "relaxed_in": "r²SCAN", "starting_structure": "a measured one from the Crystallography Open Database"}, "notes_on_the_results": {"notes": ["Band gap with the coupling: none, or under 0.05 eV, against 0.26 eV without it. So the crystal has no band edges to tell of in this functional."]}, "run_times": {"this_calculation": ["r²SCAN+SOC single point with band energies (3 atoms, 6×6×6 k-mesh, with a search for the band edges over many further k-points): 45 s on 4 vCPUs (Intel Xeon)."]}}